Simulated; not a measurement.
{"formula": "Cr0.25Ni0.75Si", "space_group": "P2_13", "property": "random alloy", "of": {"alloy": "Cr1-xNixSi", "x": 0.75}, "method": {"name": "r²SCAN on a special quasirandom cell of 64 atoms, at 0 K and without the entropy of mixing", "program": "The DFT code, and icet 4.0 for the arrangement", "known_error": "We have no test on such alloys, and in our tests on eight alloys of two metals, the mixing energy missed the measured or fitted one by 17 meV per atom on average, and by 48 in Cu–Au."}, "notes": ["In our tests on metals, r²SCAN made strong magnets' moments 14% too large on average, and gave moments to many that have no magnetic order, which can also shift a mixing energy.", "The distances are means over each shared site's 13 nearest atoms.", "r²SCAN puts the magnetic metals Cr, Fe and Co too low in energy beside many of their compounds, so one that has been made can seem unstable, most of all where that element is among its competing phases. In our tests, the formation energies of CoSb, Co₂P, Zr₂Co, HfCo₂, FeGe, FeSi and Cr₃Si lay about 0.1 to 0.2 eV per atom above measured ones, but those of Pt's alloys with Cr or Fe (CrPt₃, FePt, FePt₃ and Fe₃Pt) lay about as far below."], "structure": {"cell": {"a": 4.487}, "sites": [[{"Cr": 0.25, "Ni": 0.75}, "4a", 0.1056, 0.1056, 0.1056], ["Si", "4a", 0.4043, 0.4043, 0.4043]], "relaxed_in": "r²SCAN", "starting_structure": "one between the relaxed CrSi and NiSi, both begun in the structure of CrSi, which is a measured one from the Crystallography Open Database"}, "values": {"mixing_energy_meV_per_atom": -32.5, "interaction_parameter_eV_per_shared_site": -0.346, "formation_energy_eV_per_atom": -0.35, "net_spin_moment_μB_per_atom": 0.02, "mean_sizes_of_spin_moments_in_atomic_spheres_μB": {"Cr": 0.65}, "density_g_per_cm3": 6.26, "volume_Å3_per_atom": 11.29, "volume_above_vegards_law_percent": -1.1, "mean_nearest_neighbour_distances_Å": {"Cr–Cr": 2.77, "Cr–Ni": 2.79, "Cr–Si": 2.4, "Ni–Ni": 2.74, "Ni–Si": 2.41}}, "ground_state": {"method": "r²SCAN", "program": "dft", "energy_above_hull_meV_per_atom": 77}, "notes_on_the_results": {"notes": ["Among measured and predicted phases the hull is of NiSi (Pnma), CrSi2 (I4/mmm) and CrNiSi (Pnma), and lies 109 meV per atom below the end members in this structure, from which the mixing energy is taken.", "The mixing energy takes the end members on the cell's own k-points, and would be −32.6 meV per atom with them on their usual meshes. In our tests on small cells of metals, the k-points left errors of up to 4 meV per atom in the mixing energy.", "The cell's spins were started in the ferrimagnetic order that was found for CrSi. No other start was tried, so a lower state may exist, and a real alloy's spins may be disordered. The mixing energy is taken from each end member's own lowest state, which for NiSi has no moments.", "Of its spins, 2 of the 6 on Cr ended against the net moment, and 2 of the 6 on Cr had turned over.", "The structure is the supercell's average, in CrSi's symmetry, and the atoms lie up to 0.11 Å from its sites. A learned potential took the relaxation's first steps, and DFT finished it.", "The formation energy is relative to ferromagnetic fcc Ni, antiferromagnetic bcc Cr and diamond Si.", "The CrSi₂ on the hull lies 21 meV per atom below a measured form, which is in space group P6_422 (COD 1532201)."]}, "run_times": {"this_property": ["r²SCAN single point, 20 runs: from 6 s (8 atoms, 5×5×5 k-mesh, spin-polarised) to 39 s (16 atoms, 216 k-points, spin-polarised, light settings) on 4 vCPUs, summing to 7.3 min.", "r²SCAN single point, 2 runs (spin-polarised): 19 s (16 atoms, 448 k-points) and 21 s (8 atoms, 1,024 k-points) on 16 vCPUs (Intel Xeon).", "r²SCAN single point, 2 runs (16 atoms, 512 k-points, spin-polarised): 4 s each on one H100 GPU.", "r²SCAN relaxation, 4 runs (spin-polarised): from 21 s to 83 s (both of those: 8 atoms, 432 k-points, 6 steps) on 4 vCPUs, summing to 3.6 min.", "r²SCAN relaxation (16 atoms, 196 k-points, spin-polarised, 7 steps): 5 s on one H100 GPU.", "r²SCAN relaxation, 3 runs (spin-polarised): from 34 s (8 atoms, 432 k-points, 7 steps) to 1.8 min (16 atoms, 196 k-points, 7 steps) on 16 vCPUs, summing to 3.0 min.", "r²SCAN single point with band energies (8 atoms, 1,024 k-points, bands at 342 k-points, spin-polarised): 56 s on 4 vCPUs (AMD EPYC 9R45).", "The learned potential PET-OMat, first guess at the structure, which DFT may not use (8 atoms): 8 s on 4 vCPUs (AMD EPYC).", "r²SCAN single point, 5 runs (8 atoms): from 6 s (5×5×5 k-mesh, spin-polarised) to 14 s (500 k-points, spin-polarised, light settings) on 4 vCPUs (AMD EPYC), summing to 50 s.", "r²SCAN single point, 3 runs: from 22 s (8 atoms, 1,200 k-points) to 7.9 min (64 atoms, 150 k-points, spin-polarised) on 16 vCPUs (AMD EPYC), summing to 8.9 min.", "r²SCAN relaxation (8 atoms, 432 k-points, 6 steps): 12 s on 4 vCPUs (AMD EPYC).", "r²SCAN relaxation (64 atoms, 64 k-points, spin-polarised, 5 steps): 6.7 min on 16 vCPUs (AMD EPYC).", "r²SCAN single point with band energies (8 atoms, 500 k-points, bands at 162 k-points): 16 s on 4 vCPUs (AMD EPYC).", "The learned potential PET-OMat, relaxations of the shaken end members, with the choice of their supercell (64 atoms): 23 s on 4 vCPUs (AMD EPYC).", "icet and the learned potential PET-OMat, search for a special quasirandom structure, and its relaxation to start DFT from (64 atoms): 27 s on 4 vCPUs (AMD EPYC).", "Together these used 6.1 vCPU-hours and 13 s of an H100.", "Its runs, timed or not, include those on its pure end members."]}}